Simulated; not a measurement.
{"formula": "BaNbF7", "space_group": "P2_1/m", "property": "band gap under pressure", "method": {"name": "r²SCAN, from cells of slightly less and more volume with the shape and atoms relaxed, at 0 K", "program": "dft", "known_error": "In our tests of r²SCAN on nine mostly stiff crystals without moments, the gap's dE/d ln V was on average 1.0 eV from the measured one and its dE/dP 7 meV per GPa, though a soft crystal's error per GPa can be many times that."}, "notes": ["The remaining notes are on the crystal's structure and ground state.", "The gap of a halide in r²SCAN is typically 25 to 35% too narrow, by our tests."], "caution": "Some of these results are doubtful; see the notes after them.", "structure": {"cell": {"a": 4.989, "b": 7.508, "c": 7.003, "beta": 94.12}, "sites": [["Ba", "2e", 0.0343, 0.25, 0.313], ["Nb", "2e", 0.4566, 0.25, 0.7832], ["F", "2e", 0.1582, 0.25, 0.9426], ["F", "2e", 0.5787, 0.25, 0.5182], ["F", "2e", 0.6254, 0.25, 0.0447], ["F", "4f", 0.1967, 0.0797, 0.6466], ["F", "4f", 0.3336, 0.5364, 0.2112]], "relaxed_in": "r²SCAN", "starting_structure": "a guess, made by putting other elements into a known structure and scaling its cell"}, "values": {"gap_slope_with_pressure_meV_per_GPa": -1.7, "gap_slope_with_log_volume_eV": 0.07, "least_direct_gap_slope_with_log_volume_eV": -0.02, "hydrostatic_bulk_modulus_GPa": 43.5}, "ground_state": {"method": "r²SCAN", "program": "dft", "energy_above_hull_meV_per_atom": 8, "band_gap_eV": 5.44, "magnetic_order": "none"}, "notes_on_the_results": {"notes": ["With 2% less and more volume (steps of 0.02 in ln V), and the shape and atoms relaxed, the pressure changes by +0.90 and −0.84 GPa, which is a bulk modulus of 43.5 GPa. Each 1% of volume changes a by 0.56%, b by 0.15% and c by 0.29%, and the angles too.", "The r²SCAN gap changes by −1 meV when squeezed and by +2 meV when stretched, so dE/d ln V is 0.07 eV and dE/dP is −1.7 meV per GPa.", "The least direct gap changes by 0 meV when squeezed and by −1 meV when stretched, so its dE/d ln V is −0.02 eV and its dE/dP is 0.4 meV per GPa.", "A slope of under 1 eV in the volume is within the method's error, so even its sign is unsure.", "The remaining notes are on the crystal's structure and ground state.", "The crystal lies 8 meV per atom above another structure of this formula, one built by analogy with a form of BaTaF₇, in space group Pa-3."]}, "run_times": {"this_property": ["r²SCAN relaxation in a fixed cell, 7 runs (18 atoms, 160 k-points): from 12 s (2 steps) to 31 s (6 steps) on 16 vCPUs, summing to 2.6 min.", "r²SCAN single point with band energies, 3 runs (18 atoms, 45 k-points): from 8 s (bands at 47 k-points) to 11 s (bands at 60 k-points) on 16 vCPUs (AMD EPYC), summing to 30 s.", "Together these used 49 vCPU-minutes."]}}